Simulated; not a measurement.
{"formula": "La2PdCu3Sn4", "space_group": "P-4m2", "property": "optical response and colour of a metal", "method": {"name": "r²SCAN", "program": "dft", "known_error": "In our tests on 21 metals, its reflectance near 633 nm missed the measured one by 4 percentage points in the median, but by 19 to 28 in copper, TiN and AuAl₂, and in an earlier test by 38 in VN."}, "notes": ["The spectrum is that of independent particles, without local fields or spin–orbit coupling. The free electrons' damping isn't calculated, but taken as 0.1 eV. The transitions between bands are smeared by 0.1 eV, and their lifetimes, which would smooth peaks and dips, are left out.", "A reflectance is a flat surface's at normal incidence, and the colour is that of its mirror reflection in daylight. They and ε are means over polarisations. The film is free-standing and has that mean ε, and the sunlight is AM1.5G. The sphere is far smaller than the wavelength, and a value for a range is a mean over photon energy.", "r²SCAN puts the filled d bands of Cu too high, so any transitions from them begin too low, in a true metal by some tenths of an eV. r²SCAN misplaces the f levels of La, so the transitions from or to them are unreliable.", "The lowest plasmon is taken as the first energy at which ε₁ rises through zero with an ε₂ under 2, or under 5 if that zero is sharp. The strongest peak of energy loss can lie far higher. Over 8 eV ε₁ often grazes zero, so the plasmon can be many eV wide, and another zero could have counted. Its energy hasn't been tested against measurement."], "values": {"unscreened_plasma_energy_of_free_electrons_eV": 4.33, "least_unscreened_plasma_energy_over_polarisations_eV": 3.48, "polarisation_of_plasmon_and_onset": "across c", "lowest_plasmon_eV": 12.8, "interband_onset_eV": null, "reflectance_percent": {"450 nm": 47, "550 nm": 53, "633 nm": 55, "650 nm": 55}, "permittivity_at_633_nm": {"ε1": -2.9, "ε2": 18}, "interband_ε2": {"0.5 eV": 71, "0.75 eV": 34, "1 eV": 22, "1.25 eV": 20, "1.5 eV": 18, "2 eV": 17, "3 eV": 11, "5 eV": 8.0}, "plasmonic_quality_−ε1/ε2_at_633_nm": 0.16, "colour_CIELAB": {"L*": 78, "a*": -1, "b*": 6, "C*": 6}, "sunlight_absorbed_by_an_opaque_piece_percent": 41, "daylight_through_a_10_nm_film_percent": 28, "width_of_hyperbolic_range_eV": 0.0, "absorption_of_a_small_sphere_in_water_um2_per_um3": {"400 to 700 nm": 19, "700 to 1350 nm": 6.8}, "mean_interband_ε2_from_800_to_2500_nm": 29}, "structure": {"cell": {"a": 4.55, "c": 10.54}, "sites": [["La", "2g", 0, 0.5, 0.242], ["Pd", "1a", 0, 0, 0], ["Cu", "1b", 0.5, 0.5, 0], ["Cu", "2g", 0, 0.5, 0.6301], ["Sn", "1c", 0.5, 0.5, 0.5], ["Sn", "1d", 0, 0, 0.5], ["Sn", "2g", 0, 0.5, 0.8723]], "relaxed_in": "r²SCAN", "starting_structure": "a calculated one from the Alexandria database"}, "ground_state": {"method": "r²SCAN", "program": "dft", "energy_above_hull_meV_per_atom": 13, "magnetic_order": "none"}, "notes_on_the_results": {"notes": ["The free electrons' plasma energy is 4.33 eV (4.7 across c and 3.5 along c). The plasmon is given for light polarised across c, where the crystal conducts best. With the transitions between bands, the lowest plasmon lies at 12.80 eV, where that polarisation's ε₁ rises through zero and ε₂, with the free electrons' part, is 0.71.", "For light polarised across c, the ε₂ of the transitions between bands is already over 1 at 0.3 eV, the lowest energy that is looked at, so no onset is given. A clear window, in which it stays under 1 just above the plasmon, is looked for only where the plasmon lies under 5 eV.", "At 633 nm, by axis, ε is −4.9 + 20i across c and 1.0 + 14i along c. Depending on the polarisation, it reflects 59% across c and 46% along c, a contrast of 12 points by the unrounded values.", "The absorption of a small sphere of it in water has no strong, clear peak between 0.5 and 5 eV, but rises to 65 μm² per μm³ by 5 eV. The sphere's plasmon needs ε₁ near −3.5 and a small ε₂.", "From 1.61 eV to 3.78 eV, ε₁ is negative for one polarisation and positive for another. But to count as hyperbolic it has to be larger in size than ε₂ in both, and no such range is 0.05 eV wide. Within that stretch it comes nearest at 2.40 eV, where ε is −5.1 + 14i across c and 2.0 + 13i along c."]}, "run_times": {"this_property": ["r²SCAN single point with independent-particle optics (10 atoms, 256 k-points, 128-point k-mesh for the optics, 169 bands, k·p interpolation between the k-points): 2.4 min on 4 vCPUs (AMD EPYC)."]}}